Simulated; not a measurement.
{"formula": "CaYO(BO3)", "space_group": "Pnma", "property": "core-level binding energy in X-ray photoemission", "of": {"line": "Y 3d5/2"}, "method": {"name": "HSE06 without the valence electrons' spin–orbit coupling, with a core electron taken out of one atom in a supercell of 84 atoms, and the valence electrons relaxed (ΔSCF)", "program": "dft", "known_error": "In our tests without moments, this calculation in HSE06 put 15 measured lines of elements past Ti too low by 0.4 to 2.8 eV, so only differences between one element's crystals should be set against measurements."}, "notes": ["The hole leaves the supercell charged. The DFT code adds 0.63 eV for its periodic images, with the electrons' permittivity of 3.1 to 3.2 that it gives in r²SCAN.", "Counted from the valence band's top, an energy tells as much of that top as of the atom's charge, and a spectrum that is counted from the Fermi level would lie higher.", "The energies are the calculation's own, with no measured line to set their scale. In the supercell, the DFT code's search for a lower state of the electrons was off. Satellites, vibrations and surfaces are left out.", "The remaining notes are on the crystal's structure and ground state.", "The gap in r²SCAN is typically 20 to 30% too narrow, by our tests."], "structure": {"cell": {"a": 10.445, "b": 3.58, "c": 9.599}, "sites": [["Ca", "4c", 0.0834, 0.25, 0.1698], ["Y", "4c", 0.1126, 0.25, 0.5875], ["B", "4c", 0.1997, 0.25, 0.8685], ["O", "4c", 0.0065, 0.25, 0.3856], ["O", "4c", 0.0676, 0.25, 0.8511], ["O", "4c", 0.2511, 0.25, 0.0006], ["O", "4c", 0.2761, 0.25, 0.7502]], "relaxed_in": "r²SCAN", "starting_structure": "a calculated one from the Materials Project"}, "values": {"binding_energy_from_the_valence_band_top_eV": 152.98, "counted_from": "the valence band's top"}, "ground_state": {"method": "r²SCAN", "program": "dft", "energy_above_hull_meV_per_atom": 0, "magnetic_order": "none"}, "notes_on_the_results": {"notes": ["The same calculation in plain r²SCAN gives 155.08 eV. Part of that difference is the core's own, and alike in all of the element's crystals."]}, "run_times": {"this_property": ["HSE06 single point (28 atoms, 12 k-points): 23 s on 16 vCPUs (AMD EPYC).", "r²SCAN DFPT permittivity and Born charges with their ground state (28 atoms, 32 k-points, further k-points of its own for the field's response): 62 s on 4 vCPUs (Intel Xeon 6975P-C).", "pydefect, image-charge correction: 2 s on 4 vCPUs (AMD EPYC).", "HSE06 ΔSCF core-level binding energy from a ground state and a spin-polarised core-hole run (84 atoms, 4 k-points): 26 min on 32 vCPUs (AMD EPYC).", "r²SCAN single point (28 atoms, 12 k-points): 14 s on 4 vCPUs (AMD EPYC).", "r²SCAN ΔSCF core-level binding energy from a ground state and a spin-polarised core-hole run (84 atoms, 4 k-points): 69 s on 16 vCPUs (AMD EPYC).", "Together these used 14 vCPU-hours."]}}